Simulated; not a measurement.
{"formula": "Ac4Bi2N2S", "space_group": "C2/m", "property": "Bader charges", "method": {"name": "r²SCAN+rVV10, with Bader's analysis of the density", "program": "our DFT code", "known_error": "In our tests on over 100 crystals, our DFT code's and VASP's mean charges of an element differed by 0.01 e in the median, and by about 0.3 e at most, in perchlorates, where our DFT code's match a calculation with all the electrons."}, "notes": ["Sites are numbered by element in the order of the structure's list, and are given only where an element's atoms differ by 0.05 e or more.", "A Bader charge is not an oxidation state: in a salt it's usually smaller, and in an alloy it also counts how the atoms share the space.", "Our own script averages the atoms' charges, and gives any maximum of the density on a bond between two like atoms of a non-metal or metalloid to those atoms.", "Electrons between the atoms, as in an electride, count as an atom's unless the density has a maximum there.", "The values leave out spin–orbit coupling."], "caution": "The crystal's structure or ground state is in some doubt; see the notes after the results.", "structure": {"cell": {"a": 15.419, "b": 4.548, "c": 8.316, "beta": 110.47}, "sites": [["Bi", "4i", 0.1087, 0, 0.5435], ["Ac", "4i", 0.2142, 0, 0.1491], ["Ac", "4i", 0.4777, 0, 0.2193], ["N", "4i", 0.328, 0, 0.0038], ["S", "2a", 0, 0, 0]], "relaxed_in": "r²SCAN+rVV10", "starting_structure": "a calculated one from the Alexandria database"}, "values": {"mean_charges_e": {"Bi": -1.21, "Ac": 1.88, "N": -1.84, "S": -1.45}, "charges_of_unlike_sites_e": {"Ac1": 1.93, "Ac2": 1.83}, "mean_basin_volumes_Å3": {"Bi": 49.9, "Ac": 27.1, "N": 18.7, "S": 27.5}}, "ground_state": {"method": "r²SCAN+rVV10", "program": "our DFT code", "energy_above_hull_meV_per_atom": 17, "magnetic_order": "none"}, "notes_on_the_results": {"notes": ["The remaining notes are on the crystal's structure and ground state.", "The ground state's bands, in r²SCAN+rVV10, touch or overlap only slightly, and that functional can close a real gap."]}, "run_times": {"this_property": ["Our DFT code, r²SCAN+rVV10 single point with Bader charges (9 atoms, 384 k-points): 44 s on 16 vCPUs (Intel Xeon)."]}}